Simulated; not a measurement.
{"formula": "ZnAl4O7", "space_group": "C2/c", "property": "quasiparticle band gap", "method": {"name": "G₀W₀ from r²SCAN, without phonons or spin–orbit coupling, but for the values that name the coupling", "program": "dft", "known_error": "In our tests on 11 crystals to which it gave over 7 eV, G₀W₀ from r²SCAN missed the measured band gap by 0.45 eV on average and by up to 0.9, and was too wide in all five oxides and too narrow in three of four fluorides."}, "notes": ["For the gap with spin–orbit coupling, each band edge is moved as the coupling moves it in r²SCAN.", "Excitons absorb light below this gap: by some tens of meV in a covalent semiconductor, by up to several tenths of an eV in an oxide, and by 1 to 4 eV where molecular ions or separate groups, such as NO₂⁻ or VO₄³⁻, hold them.", "The DFT code gives the quasiparticle levels, and our own scripts extrapolate them in plane waves and k-points and interpolate them onto a denser mesh of k-points.", "Coordinates of k are in the reciprocal axes of the conventional cell."], "caution": "Some of these results are doubtful; see the notes after them.", "structure": {"cell": {"a": 12.597, "b": 8.923, "c": 5.134, "beta": 109.3}, "sites": [["Zn", "4e", 0, 0.18, 0.25], ["Al", "8f", 0.1127, 0.4368, 0.6646], ["Al", "8f", 0.1564, 0.087, 0.8236], ["O", "4e", 0, 0.4706, 0.25], ["O", "8f", 0.108, 0.2434, 0.61], ["O", "8f", 0.1091, 0.0705, 0.1068], ["O", "8f", 0.1957, 0.4419, 0.0324]], "relaxed_in": "r²SCAN", "starting_structure": "a guess, made by putting other elements into another crystal's structure, and relaxing or resizing it with learned potentials"}, "values": {"band_gap_eV": 7.24, "gap_type": "direct, or nearly so", "valence_top_at": "Γ", "conduction_bottom_at": "Γ", "least_direct_gap_eV": 7.24, "numerical_error_eV": 0.09, "quasiparticle_weight_at_valence_top": 0.8, "quasiparticle_weight_at_conduction_bottom": 0.86, "gap_between_the_same_states_in_r²SCAN_eV": 4.72, "gap_between_the_same_states_with_bare_exchange_eV": 14.4, "band_gap_with_spin_orbit_eV": 7.24, "least_direct_gap_with_spin_orbit_eV": 7.24}, "ground_state": {"method": "r²SCAN", "program": "dft", "energy_above_hull_meV_per_atom": 88, "band_gap_eV": 4.7, "magnetic_order": "none"}, "notes_on_the_results": {"notes": ["Other k-points, in another valley or along a flat band, lie so near an edge in energy that whether the gap is direct is too close to tell. Taken at face value, the valence band is 0.06 eV lower at the zone-boundary point k = (0.5, 0.5, −0.5) than at Γ.", "In r²SCAN the valence-band top is at the zone-boundary point k = (0.5, 0.5, −0.5), where G₀W₀'s band is too near its own top to tell which is higher.", "On 24 k-points, with the screening and the empty bands cut off at 100 eV, G₀W₀'s gap is an unconverged 6.71 eV. Extrapolating the mesh, from 12 and 24 points, changes that by −0.02 eV. Extrapolating the basis, by runs with harder PAW files and cutoffs of up to 260 eV on a coarser mesh, and by a remainder that is fitted to higher cutoffs in small cells, changes it by +0.55 eV. The numerical error is about ±0.09 eV, mostly from the basis.", "Spin–orbit coupling changes r²SCAN's gap by under 0.02 eV."]}, "run_times": {"this_property": ["G₀W₀@r²SCAN quasiparticle energies with their ground state, 4 runs (24 atoms): from 15 s (2 k-points, 684 bands, 100 eV screening cutoff) to 83 s (2 k-points, 1,416 bands, 165 eV screening cutoff) on 4 vCPUs (Intel Xeon), summing to 3.2 min.", "G₀W₀@r²SCAN quasiparticle energies with their ground state, 2 runs (24 atoms): 20 s (24 k-points, 684 bands, 100 eV screening cutoff) and 56 s (2 k-points, 2,698 bands, 260 eV screening cutoff) on 16 vCPUs (AMD EPYC).", "r²SCAN single point with band energies, 2 runs (24 atoms, 36 k-points): 12 s (bands at 1 k-point) and 13 s (bands at 9 k-points) on 4 vCPUs (Intel Xeon).", "r²SCAN+SOC single point with band energies (24 atoms, 36 k-points, with a search for the band edges over many further k-points): 32 s on 16 vCPUs (Intel Xeon).", "Together these used 43 vCPU-minutes."]}}